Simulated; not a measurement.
{"formula": "Y3Zn3Ge", "space_group": "Imm2", "property": "orbital make-up of the electronic states", "method": {"name": "r²SCAN, with Löwdin's projections of the states", "program": "our DFT code", "known_error": "In our tests on 61 crystals, our DFT code and VASP agreed within 0.05 eV on a centre and 1 point on a share nine times in ten, but another choice of orbitals often changes a share by 10 to 60% of itself, and typically moves a centre by 0.1 eV, or by 0.3 for an early metal's d and 0.7 for a metal's p."}, "notes": ["Our DFT code projects the states on free atoms' orbitals, made orthogonal by Löwdin's method, and our own script averages over energy, so counts and shares are approximate.", "A shell's centre is the mean energy of the middle 80% of its filled states, over all its element's atoms, and its marks are the means around their 10% and 90% points. Its count includes its share of the bonds, so a formally empty shell has one too.", "In our tests against measurement (in arXiv:1505.05245 and arXiv:2007.11150), r²SCAN put the d states of Zn and Cd 1.6 to 3.2 eV too high.", "Energies are from the Fermi level, and states are counted down to −17 eV. A shell may have gaps between its marks, so its centre is a mean and needn't be a level. Weight in a distant band can pull a mark far out, and the centre too.", "Densities of states are of both spins, and are converged to about 5%, except beside narrow peaks and in dips. Those at the Fermi level are averaged over about 0.1 eV, so beside a steep edge they take in its tail.", "The rest of the states lies in shells that aren't named, such as most elements' outer s, or in no orbital, as between the atoms. Most metals' empty p shells aren't projected on, so their neighbours' counts and shares take in part of that weight.", "The d shell of Y is wide enough to take in part of the neighbours' states, so its weight in the filled states and at the Fermi level can be too high.", "The remaining notes are on the crystal's structure and ground state.", "r²SCAN can give a metal moments that are too large, or that the real one lacks, and can choose the wrong order."], "caution": "The crystal's structure or ground state is in some doubt; see the notes after the results.", "structure": {"cell": {"a": 4.025, "b": 4.125, "c": 18.788}, "sites": [["Y", "2a", 0, 0, 0], ["Y", "2a", 0, 0, 0.375], ["Y", "2b", 0, 0.5, 0.1799], ["Zn", "2a", 0, 0, 0.5437], ["Zn", "2a", 0, 0, 0.8261], ["Zn", "2b", 0, 0.5, 0.7516], ["Ge", "2b", 0, 0.5, 0.6213]], "relaxed_in": "r²SCAN", "starting_structure": "a calculated one from the Alexandria database"}, "values": {"filled_shells": {"Y 4d": {"electrons_per_atom": 2.3, "centre_eV": -1.65, "lower_mark_eV": -5.6, "upper_mark_eV": -0.2}, "Zn 3d": {"electrons_per_atom": 9.9, "centre_eV": -7.31, "lower_mark_eV": -7.7, "upper_mark_eV": -7.0}, "Ge 4s": {"electrons_per_atom": 1.5, "centre_eV": -8.8, "lower_mark_eV": -9.9, "upper_mark_eV": -4.0}, "Ge 4p": {"electrons_per_atom": 3.6, "centre_eV": -2.58, "lower_mark_eV": -5.7, "upper_mark_eV": -0.8}}, "states_at_the_fermi_level_per_eV_per_atom": 0.63, "mean_states_per_eV_per_atom_in_ranges_from_the_fermi_level": {"−1.5 to 0 eV": 0.65, "−0.3 to 0 eV": 0.69, "0 to 0.3 eV": 0.69, "0 to 1.5 eV": 0.59}, "shares_at_the_fermi_level_percent": {"Y 4d": 73, "Ge 4p": 3, "Zn 3d": 1, "the rest": 23}, "states_at_the_fermi_level_per_eV_per_atom_of_its_element": {"Y 4d": 1.06, "Zn 3d": 0.014, "Ge 4s": 0.01, "Ge 4p": 0.14}}, "ground_state": {"method": "r²SCAN", "program": "our DFT code", "energy_above_hull_meV_per_atom": 98, "magnetic_order": "antiferromagnetic", "kind_of_order_is_decided_in_this_method": false}, "notes_on_the_results": {"notes": ["Within 1.5 eV of the Fermi level the density of states, per eV and atom and averaged over about 0.1 eV, is highest (0.84) at −0.80 eV. It stays above half of that from −1.28 to +1.48 eV. Within 1.5 eV of the Fermi level it is lowest (0.39) at −1.35 eV.", "The remaining notes are on the crystal's structure and ground state.", "The magnetic order is undecided, since the lowest states are too close to rank with confidence."]}, "run_times": {"this_property": ["Our DFT code, r²SCAN single point with density of states (14 atoms, 243 k-points, 1,024-point k-mesh for the density of states, spin-polarised): 2.6 min on 16 vCPUs (Intel Xeon)."]}}